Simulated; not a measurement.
{"formula": "Mg5Pd6Sn", "space_group": "Cmmm", "property": "relaxed structure and formation energy", "method": {"name": "r²SCAN", "program": "dft", "known_error": "On alloys and other crystals with few anions or none in our tests, it missed measured formation enthalpies by 0.05 eV per atom and volumes by 1.5% on average. Its competing phases and elements may have used any of our builds. Put on one zero, their energies agreed within 0.13 meV per atom in nine of ten, but about one magnetic run in fifty ended in another state."}, "notes": ["The values with spin–orbit coupling rest on a further run, with no atom moved. All the others leave it out.", "The hull is built from a list of measured and predicted phases of these elements, in the same method. Most of those were relaxed by a learned potential and then loosely by DFT, which in a few left the potential's cell as it was.", "In our tests the cohesive energies of 22 transition metals missed by 0.4 eV per atom on average, and a compound carries its elements' errors in proportion.", "The states at the Fermi level are averaged over about 0.1 eV.", "A label such as Mg1 counts that element's sites, in the structure's order.", "The formation energy is relative to hcp Mg, fcc Pd (ferromagnetic in r²SCAN, unlike the real metal; the moments lower that metal by about 10 meV per Pd atom) and grey Sn.", "r²SCAN puts grey tin, the reference for Sn, about 0.1 eV per atom too far below white tin, the metal (against the real difference in Mehl et al., arXiv:2010.07168). So a metal's formation energy can be about 0.1 eV too high for each Sn atom, as our fit to measured intermetallics also finds, with a wide scatter. That changes its energy above the hull only where elemental Sn is a competing phase."], "structure": {"cell": {"a": 4.547, "b": 13.636, "c": 6.218}, "sites": [["Mg", "2a", 0, 0, 0], ["Mg", "4i", 0, 0.3329, 0], ["Mg", "4j", 0, 0.3314, 0.5], ["Pd", "4l", 0, 0.5, 0.249], ["Pd", "8n", 0, 0.167, 0.2501], ["Sn", "2d", 0, 0, 0.5]], "relaxed_in": "r²SCAN", "before_relaxation": {"source": "a calculated one from the Alexandria database", "space_group": "P2/m", "cell": {"a": 4.592, "b": 6.25, "c": 7.216, "beta": 107.24}, "sites": [["Mg", "1a", 0, 0, 0], ["Mg", "2m", 0.3327, 0, 0.6654], ["Mg", "2n", 0.3302, 0.5, 0.6616], ["Pd", "2j", 0.5, 0.249, 0], ["Pd", "4o", 0.1676, 0.2495, 0.3334], ["Sn", "1b", 0, 0.5, 0]]}}, "values": {"formation_energy_eV_per_atom": -0.703, "energy_above_hull_meV_per_atom": 3, "cohesive_energy_eV_per_atom": 3.74, "band_gap_eV": 0.0, "states_at_fermi_level_per_eV_per_atom": 0.36, "unenhanced_sommerfeld_coefficient_mJ_per_K2_per_mol_of_atoms": 0.84, "density_g_per_cm3": 7.57, "volume_Å3_per_atom": 16.06, "magnetic_order": "none", "formation_energy_with_spin_orbit_eV_per_atom": -0.698, "band_gap_with_spin_orbit_eV": 0.0, "states_at_fermi_level_with_spin_orbit_per_eV_per_atom": 0.36, "dimensions_of_bonding": 3, "is_polar": false, "nearest_neighbours_Å": {"Mg–Pd": 2.73, "Pd–Sn": 2.76}, "neighbours": {"Mg1": "8 Pd (4 at 2.75 and 4 at 2.76 Å), 2 Sn at 3.11 Å and 4 Mg at 3.22 Å", "Mg2": "8 Pd at 2.75 Å and 6 Mg (2 at 3.11, 2 at 3.21 and 2 at 3.22 Å)", "Mg3": "8 Pd (2 at 2.73, 4 at 2.75 and 2 at 2.78 Å), 4 Mg (2 at 3.11 and 2 at 3.18 Å) and 2 Sn at 3.23 Å", "Pd1": "6 Mg (4 at 2.75 and 2 at 2.78 Å), 2 Sn at 2.76 Å and 6 Pd (1 at 3.10, 1 at 3.12 and 4 at 3.22 Å)", "Pd2": "7 Mg (1 at 2.73, 5 at 2.75 and 1 at 2.76 Å), 1 Sn at 2.76 Å and 6 Pd (2 at 3.11, 2 at 3.21 and 2 at 3.22 Å)", "Sn": "8 Pd at 2.76 Å and 6 Mg (2 at 3.11 and 4 at 3.23 Å)"}, "lowest_mixture_of_other_formulas": [{"formula": "MgPd", "space_group": "Pm-3m", "share_of_atoms": 0.5, "formation_energy_eV_per_atom": -0.717, "structure_is_from": "the Materials Project"}, {"formula": "Mg2Pd3Sn", "space_group": "P-3m1", "share_of_atoms": 0.5, "formation_energy_eV_per_atom": -0.695, "structure_is_from": "Alexandria"}], "energy_above_that_mixture_meV_per_atom": 3}, "notes_on_the_results": {"notes": ["DFT reaches this structure both by itself and after a learned potential has taken the relaxation's first steps. No distortion of lower symmetry was looked for, except any that an order of spins or orbitals brings, so the crystal may be unstable against one.", "The crystal's relaxation began in space group P2/m with 12 atoms in the primitive cell, and ended within 0.03 Å of the higher symmetry of space group Cmmm.", "Another structure of this formula, one from Alexandria in space group P2/m, lies 2 meV per atom above the crystal, which counts as a tie, and has nearly the same volume.", "No lower state came from starting with parallel spins."]}, "run_times": {"relaxation_and_ground_state": ["The learned potential PET-MAD, first guess at the structure, which DFT may not use (12 atoms): 12 s on 4 vCPUs (Intel Xeon).", "r²SCAN single point, 3 runs (12 atoms): from 12 s (162 k-points, light settings) to 17 s (48 k-points, spin-polarised) on 4 vCPUs (AMD EPYC), summing to 45 s.", "r²SCAN single point, 2 runs (12 atoms, 162 k-points, spin-polarised, light settings): 9 to 10 s each on 16 vCPUs (AMD EPYC).", "r²SCAN relaxation, 3 runs (12 atoms): from 13 s (72 k-points, 8 steps) to 31 s (480 k-points, 7 steps) on 16 vCPUs (AMD EPYC), summing to 61 s.", "r²SCAN single point with band energies (12 atoms, 216 k-points, bands at 340 k-points): 15 s on 16 vCPUs (AMD EPYC).", "r²SCAN single point with density of states (12 atoms, 96 k-points, 768-point k-mesh for the density of states): 15 s on 16 vCPUs (AMD EPYC).", "r²SCAN+SOC single point with density of states (12 atoms, 96 k-points, 768-point k-mesh for the density of states): 39 s on 16 vCPUs (AMD EPYC).", "Together these used 44 vCPU-minutes."]}}